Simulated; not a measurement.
{"formula": "Ca2Cu2Al", "space_group": "Immm", "property": "plasma frequency and Fermi velocity", "method": {"name": "r²SCAN", "program": "The DFT code and BoltzTraP2 26.3.1", "known_error": "In our tests on 28 metals, its plasma frequencies missed the measured ones by 13% in the median and were mostly too high, most of all in the magnets Fe and FeSn, at 1.7 and 2.6 times the measured."}, "notes": ["BoltzTraP2 interpolated the bands from 903 irreducible k-points. The sums over the Fermi surface are at 300 K, without spin–orbit coupling. The plasma frequency is Drude's, unscreened. All electrons are taken to have one mean free path λ, which isn't calculated. Correlations that make electrons heavier are left out."], "values": {"plasma_frequency_eV": 4.36, "rms_fermi_velocity_1e5_m_per_s": 6.21, "resistivity_times_mean_free_path_1e-16_ohm_m2": 17.4, "lowest_plasma_frequency_eV": 2.8, "highest_plasma_frequency_eV": 5.63, "resistivity_times_mean_free_path_along_best_axis_1e-16_ohm_m2": 11.5, "resistivity_times_mean_free_path_along_worst_axis_1e-16_ohm_m2": 35.2}, "structure": {"cell": {"a": 4.243, "b": 5.474, "c": 9.063}, "sites": [["Ca", "4i", 0, 0, 0.304], ["Cu", "4g", 0, 0.2545, 0], ["Al", "2b", 0, 0.5, 0.5]], "relaxed_in": "r²SCAN", "starting_structure": "a calculated one from the Open Quantum Materials Database"}, "ground_state": {"method": "r²SCAN", "program": "dft", "energy_above_hull_meV_per_atom": 0, "magnetic_order": "none"}, "notes_on_the_results": {"notes": ["The plasma frequency is 5.63 eV along a, 4.18 along b and 2.80 along c, with a root mean square of 4.36. On their own k-mesh, these sums have 0.40 states per eV and atom at the Fermi level.", "The resistivity times λ is 11.5 × 10⁻¹⁶ Ω m² along a, 17.3 along b and 35.2 along c, with a harmonic mean of 17.4."]}, "run_times": {"this_property": ["r²SCAN single point with band energies, 4 runs (5 atoms, 480 k-points): from 14 s (bands at 130 k-points) to 27 s (bands at 320 k-points) on 4 vCPUs (AMD EPYC), summing to 89 s.", "r²SCAN single point with band energies (5 atoms, 480 k-points, bands at 903 k-points): 11 s on 16 vCPUs (AMD EPYC).", "BoltzTraP2, band interpolation and Boltzmann transport, 3 runs (5 atoms, 4 bands): from 8 s (903 irreducible k-points) to 9 s (313 irreducible k-points) on 4 vCPUs (AMD EPYC), summing to 26 s.", "Together these used 11 vCPU-minutes."]}}